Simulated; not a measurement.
{"title": "SiHSiH₃(g) + H* → SiH₂(SiH₃)*, at a surface Sn atom next to Ge on H-covered Ge(001)-2×1", "sort": "insertion in a surface bond", "process": "epitaxy on Ge from the vapour, or its doping, pretreatment or contamination", "equation": "SiHSiH₃(g) + H* → SiH₂(SiH₃)*", "surface": "H-covered Ge(001)-2×1: rows of dimers, eight to a cell. Each dangling bond bears H. The site is the two atoms of one dimer (Sn and Ge), which each bear H. The step takes place at the first of those two atoms. In the equation, * marks a group on the surface.", "molecules": ["silylsilylene"], "series": [{"series": "insertion in a surface bond, as the reaction changes (crystal: Ge; face: (001)-2×1; cover of the other sites: H; at a surface Sn atom next to Ge)", "what_changes": "the reaction", "here": "SiHSiH₃(g) + H* → SiH₂(SiH₃)*"}, {"series": "insertion in a surface bond, as the site's atoms change (reaction: SiHSiH₃(g) + H* → SiH₂(SiH₃)*; crystal: Ge; face: (001)-2×1; cover of the other sites: H)", "what_changes": "the site's atoms", "here": "at a surface Sn atom next to Ge"}], "method": {"slab": "The slab has 7 atomic layers, and was built at the bulk's r²SCAN+rVV10 lattice constants. Its lowest two layers are held, as is the underside's ending of H. The top's reconstruction and cover were chosen, and weren't tested against others. For this record DFT relaxed all but the 64 held atoms of the slab's 160 (SnGe₁₁₁H₄₈), in a periodic cell of 16.00 by 16.00 Å at 90° (2.56 nm²) that is 27.5 Å high.", "dft": "Plane-wave PAW DFT in our DFT code, with a cutoff of 510 eV (around which the plane waves fade out), the single k-point (0.25, 0.25), Gaussian smearing of 0.02 eV and a dipole correction. Each gas is one molecule in a box, at the same cutoff. Structures were converged on r²SCAN+rVV10's own forces, to 0.03 eV/Å unless a doubt says otherwise, by our optimiser, in which a learned potential only chooses the next point. Each energy is then a single point with a search for lower electronic states, magnetic ones included. The values in HSE06-D3(BJ), rev-vdW-DF2, RPBE and ωB97M-V are such single points on r²SCAN+rVV10's structures, and not those methods' own minima or saddles. RPBE has no dispersion term, so can put a state that dispersion binds, as it does a large adsorbed molecule, far too high.", "search": "Paths were searched with the potential PET-MAD (PET-MAD-S 1.6, learned from r²SCAN without spin), with D3(BJ) added. From 1 choice of reacting atoms it relaxed 80 poses with the bonds half made, tried to climb from 16 of them to saddles, and drove the bonds from 10 other starts, and found 8 paths, repeats included. One of the lowest paths was then tried in DFT. A lower path, or another reaction altogether, may exist. Any barrier between the gas and the path's start wasn't searched for in DFT.", "clusters": "A value “on a cluster” is the slab's in ωB97M-V, plus the named method's less ωB97M-V's on H14Ge3Si2Sn, which is cut from each structure around the reacting atoms, with H on its 8 cut bonds. A gas is its own cluster. Those runs are our DFT code's, all-electron and scalar-relativistic, with the functionals in x2c-TZVPPall with added diffuse functions, and with no counterpoise correction. CCSD(T) is on restricted Hartree–Fock orbitals, with a frozen core and frozen natural orbitals, in x2c-TZVPPall, and MP2 adds the step to x2c-QZVPPall with diffuse functions, without extrapolating. Whatever the cluster leaves out, such as most of a molecule's binding by dispersion, stays the hybrid's. As a test of the cut, the change from r²SCAN+rVV10 to ωB97M-V in the reaction energy differs by 0.05 eV between cluster and slab, or 2% of that value.", "zero_point_terms": "They are harmonic, from the vibrations of 12 atoms at and around the reacting bonds, with all the others held. Each is for r²SCAN+rVV10's own states, and needn't suit a method whose value is between others."}, "known_errors": ["This sort of step hasn't been checked against measurements. Where 17 of our saddles' energies from the gas were set against experiments, mostly for small molecules on silicon and metals, r²SCAN+rVV10 was off by 0.38 eV on average (70% of their mean size), and too low in 16. On the same structures the error was 0.30 eV (55%) in rev-vdW-DF2, 0.28 eV (51%) in RPBE.", "In 94 random steps of this kind, a second search with two to four times the tries found a path more than 0.1 eV lower, or one with no barrier, in 6, where barriers averaged 1.0 eV. Six slower ones hadn't ended, and neither search can find a mechanism that wasn't among its routes.", "On our structures, mostly of non-metals, VASP's single points repeated 133 of r²SCAN+rVV10's barriers to 0.008 eV on average (1% of their mean size), and 159 reaction energies to 0.012 eV (1%). A finer k-mesh moved such values by under 0.01 eV on average (under 1%), and by 0.17 eV at most.", "Energies are electronic ones, extrapolated to no smearing, with no zero-point, thermal or entropy terms and no spin–orbit coupling. They hold for this slab and coverage, and the slab's size wasn't varied for this case."], "doubts": ["Some of these results are doubtful; see the notes after them."], "reacting_bonds": {"site_and_mechanism": "the Si atom enters the Sn–H bond", "bonds_to_form": ["Si161–Sn11", "Si161–H159"], "bonds_to_break": ["Sn11–H159"]}, "outcome": "No barrier was found along this path. DFT followed it downhill to the reacted state. It starts 0.30 eV below the reactants apart, with the gas's nearest atom 2.3 Å from one of the surface's.", "values": [{"quantity": "barrier from the path's start to its end", "definition": "No saddle was found, in r²SCAN+rVV10. The other methods didn't test that.", "eV": {"r²SCAN+rVV10": 0.0}}, {"quantity": "reaction energy", "definition": "The energy of the path's end less that of the reactants apart. It's negative where the step releases energy. The product is the minimum in which this path ends, and may not be the lowest.", "eV": {"r²SCAN+rVV10": -3.21, "CCSD(T) on a cluster": -3.06, "HSE06-D3(BJ)": -3.32, "rev-vdW-DF2": -2.98, "RPBE": -2.62, "ωB97M-V": -2.97}, "agreement": "The slab's 4 methods with dispersion agree on the sign, and span 0.35 eV, or 11% of r²SCAN+rVV10's value. RPBE, without dispersion, has the same sign as r²SCAN+rVV10.", "zero_point_term_to_add_eV": {"r²SCAN+rVV10": 0.14}}], "states": {"about": "All of these are r²SCAN+rVV10's, unless a key names another method. An atom's number is its place in the cell, and a bonded neighbour is any atom within about 1.3 times the sum of the covalent radii, which at a saddle can be a mere contact. Energies count from the surface before the step, with any arriving gas far away. Stiff vibrations are the harmonic ones above 1300 cm⁻¹, of the atoms around the reacting bonds alone. Bader's charges are left out where their basins were doubtful, and on a slab with covalent bonds between like atoms, where their signs can mislead. Löwdin's are on another scale, and are too positive by the electrons that their orbitals miss, as their mean shows. A slab's gap and edges are those of the whole thin slab at its k-points, surface states and underside included, so they aren't the material's own. Those points omit Γ, so they can overstate even the slab's gap, and serve only to compare states. Where a molecule has no bound empty level, its LUMO is a state of its box. The dipole is the whole cell's, and is positive where its positive end is on top.", "in_order": [{"state": "the surface before the step", "is": "a minimum", "lengths_Å": {"Sn11–H159": 1.72}, "stiff_vibrations_per_cm": [1851, 2051], "bonded_neighbours_Å": {"Sn11": "H159 1.72, Ge23 2.61, Ge27 2.61, Ge12 2.67", "H159": "Sn11 1.72"}, "loewdin_charges_e": {"Sn11": 0.34, "H159": -0.07, "mean of all atoms": 0.03}, "gap_eV": {"r²SCAN+rVV10": 1.78, "HSE06-D3(BJ)": 2.17}, "band_edges_from_the_vacuum_eV": {"r²SCAN+rVV10": {"highest_filled": -5.12, "lowest_empty": -3.34}, "HSE06-D3(BJ)": {"highest_filled": -5.29, "lowest_empty": -3.12}}, "dipole_e_Å": 0.19}, {"state": "the arriving gas", "is": "a molecule of Si₂H₄", "stiff_vibrations_per_cm": [2036, 2134, 2197, 2212], "bonded_neighbours_Å": {"Si161": "H166 1.52, Si162 2.36"}, "loewdin_charges_e": {"Si161": 0.19, "mean of all atoms": 0.05}, "homo_lumo_gap_eV": {"r²SCAN+rVV10": 2.18, "HSE06-D3(BJ)": 2.6}}, {"state": "the path's start", "is": "no minimum, but the point from which DFT's free relaxation began, as the potential's search placed it", "energy_eV": -0.3, "lengths_Å": {"Si161–Sn11": 4.09, "Si161–H159": 2.29, "Sn11–H159": 1.85}}, {"state": "the path's end", "is": "a minimum", "energy_eV": -3.21, "lengths_Å": {"Si161–Sn11": 2.57, "Si161–H159": 1.49, "Sn11–H159": 3.39}, "stiff_vibrations_per_cm": [2044, 2187, 2197, 2204, 2211, 2220], "bonded_neighbours_Å": {"Sn11": "Si161 2.57, Ge27 2.62, Ge23 2.62, Ge12 2.68", "H159": "Si161 1.49", "Si161": "H159 1.49, H166 1.49, Si162 2.34, Sn11 2.57"}, "loewdin_charges_e": {"Sn11": 0.22, "H159": -0.05, "Si161": 0.21, "mean of all atoms": 0.03}, "gap_eV": {"r²SCAN+rVV10": 1.78, "HSE06-D3(BJ)": 2.17}, "dipole_e_Å": 0.25}]}, "structures": {"about": "Positions in Å of the reacting groups and the atoms that hold them, with the vacuum along +z. The slab is periodic in its plane, so two bonded atoms may be printed a cell apart. The minima and saddles are r²SCAN+rVV10's.", "the path's start": "Sn11 8.82 7.94 15.77; Ge12 11.48 7.98 15.44; Ge23 8.11 5.94 14.17; Ge27 8.10 10.01 14.22; H159 8.43 7.80 17.57; Si161 8.62 7.58 19.84; Si162 9.76 5.59 20.51; H163 8.91 4.38 20.68; H164 11.01 5.15 19.84; H165 10.15 6.02 21.89; H166 9.97 8.28 19.80", "the path's end": "Sn11 8.71 8.00 15.56; Ge12 11.38 8.00 15.39; Ge23 8.09 5.94 14.08; Ge27 8.09 10.06 14.07; H159 6.43 8.19 18.06; Si161 7.91 8.08 18.01; Si162 8.65 6.19 19.17; H163 7.68 5.08 18.98; H164 9.97 5.77 18.64; H165 8.78 6.46 20.62; H166 8.49 9.31 18.62"}, "notes_on_the_results": {"doubts": ["The single point of the arriving gas has a force of 0.20 eV/Å, where the run that made its structure had 0.01."]}, "run_times": ["relaxations with the learned potential PET-MAD and D3(BJ) (160 atoms): 27 s on 8 vCPUs (AMD EPYC).", "search for the step's paths with the learned potential PET-MAD and D3(BJ) (166 atoms): 1,248 s on 16 vCPUs (AMD EPYC).", "r²SCAN+rVV10 relaxation in our DFT code, with the learned potential PET-MAD choosing the steps (160 atoms): 201 s on 16 vCPUs (Intel Xeon 6975P-C).", "r²SCAN+rVV10 single point in our DFT code, with a search for lower electronic states, 3 runs (160 to 166 atoms): 228 to 1,033 s each on 16 vCPUs (AMD EPYC, Intel Xeon, Intel Xeon 6975P-C).", "r²SCAN+rVV10 relaxation of a molecule in our DFT code, with the learned potential PET-MAD choosing the steps (6 atoms): 49 s on 8 vCPUs (AMD EPYC).", "r²SCAN+rVV10 single point of a molecule in our DFT code, with a search for lower electronic states (6 atoms): 43 s on 8 vCPUs (AMD EPYC).", "r²SCAN+rVV10 search for saddles and their ends in our DFT code, with the learned potential PET-MAD choosing the steps (166 atoms): 808 s on 16 vCPUs (AMD EPYC).", "rev-vdW-DF2 single point of a molecule in our DFT code, with a search for lower electronic states (6 atoms): 20 s on 8 vCPUs (AMD EPYC).", "RPBE single point of a molecule in our DFT code, with a search for lower electronic states (6 atoms): 13 s on 8 vCPUs (AMD EPYC).", "HSE06-D3(BJ) single point of a molecule in our DFT code, with a search for lower electronic states (6 atoms): 22 s on 8 vCPUs (AMD EPYC).", "ωB97M-V single point of a molecule in our DFT code, with a search for lower electronic states (6 atoms): 44 s on 8 vCPUs (AMD EPYC).", "rev-vdW-DF2 single point in our DFT code, with a search for lower electronic states, 2 runs (160 to 166 atoms): 188 to 245 s each on 16 vCPUs (AMD EPYC).", "RPBE single point in our DFT code, with a search for lower electronic states, 2 runs (160 to 166 atoms): 249 to 423 s each on 16 vCPUs (Intel Xeon).", "a run of our DFT code that needed more memory, 4 runs (160 to 166 atoms): 577 to 1,356 s each on 16 vCPUs (AMD EPYC, Intel Xeon).", "HSE06-D3(BJ) single point in our DFT code, with a search for lower electronic states, 2 runs (160 to 166 atoms): 1,354 to 2,155 s each on 32 vCPUs (AMD EPYC, Intel Xeon).", "ωB97M-V single point in our DFT code, with a search for lower electronic states, 2 runs (160 to 166 atoms): 3,157 to 3,197 s each on 32 vCPUs (AMD EPYC).", "r²SCAN+rVV10 force constants by finite differences in our DFT code, 2 runs (160 to 166 atoms): 1,401 to 2,585 s each on 16 vCPUs (AMD EPYC, Intel Xeon).", "r²SCAN+rVV10 force constants by finite differences in our DFT code (6 atoms): 69 s on 8 vCPUs (AMD EPYC).", "single points of a molecule or a capped cluster in HSE06-D3(BJ), ωB97M-V, r²SCAN+rVV10, in a triple-zeta basis, in our DFT code, 3 runs (6 to 20 atoms): 4 to 78 s each on 8 vCPUs (AMD EPYC).", "CCSD(T) of a molecule or a capped cluster in a triple-zeta basis, with MP2 in a quadruple-zeta one, in our DFT code, 2 runs (14 to 20 atoms): 44 to 121 s each on 16 vCPUs (AMD EPYC, Intel Xeon).", "CCSD(T) of a molecule or a capped cluster in a triple-zeta basis, with MP2 in a quadruple-zeta one, in our DFT code (6 atoms): 6 s on 8 vCPUs (AMD EPYC)."]}